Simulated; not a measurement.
{"formula": "Pt4Sn", "space_group": "I4/m", "property": "optical response and colour of a metal", "method": {"name": "r²SCAN", "program": "dft", "known_error": "In our tests on 21 metals, its reflectance near 633 nm missed the measured one by 4 percentage points in the median, but by 19 to 28 in copper, TiN and AuAl₂, and in an earlier test by 38 in VN."}, "notes": ["The spectrum is that of independent particles, without local fields or spin–orbit coupling. The free electrons' damping isn't calculated, but taken as 0.1 eV. The transitions between bands are smeared by 0.1 eV, and their lifetimes, which would smooth peaks and dips, are left out.", "A reflectance is a flat surface's at normal incidence, and the colour is that of its mirror reflection in daylight. They and ε are means over polarisations. The film is free-standing and has that mean ε, and the sunlight is AM1.5G. The sphere is far smaller than the wavelength, and a value for a range is a mean over photon energy.", "The lowest plasmon is taken as the first energy at which ε₁ rises through zero with an ε₂ under 2, or under 5 if that zero is sharp. The strongest peak of energy loss can lie far higher. Over 8 eV ε₁ often grazes zero, so the plasmon can be many eV wide, and another zero could have counted. Its energy hasn't been tested against measurement."], "values": {"unscreened_plasma_energy_of_free_electrons_eV": 5.09, "least_unscreened_plasma_energy_over_polarisations_eV": 4.87, "polarisation_of_plasmon_and_onset": "none, as they are those of the mean ε", "lowest_plasmon_eV": 22.58, "interband_onset_eV": null, "reflectance_percent": {"450 nm": 51, "550 nm": 60, "633 nm": 62, "650 nm": 62}, "permittivity_at_633_nm": {"ε1": -6.8, "ε2": 22}, "interband_ε2": {"0.5 eV": 90, "0.75 eV": 49, "1 eV": 37, "1.25 eV": 29, "1.5 eV": 26, "2 eV": 21, "3 eV": 11, "5 eV": 7.9}, "plasmonic_quality_−ε1/ε2_at_633_nm": 0.31, "colour_CIELAB": {"L*": 82, "a*": -1, "b*": 8, "C*": 8}, "sunlight_absorbed_by_an_opaque_piece_percent": 36, "daylight_through_a_10_nm_film_percent": 24, "width_of_hyperbolic_range_eV": 0.0, "absorption_of_a_small_sphere_in_water_um2_per_um3": {"400 to 700 nm": 18, "700 to 1350 nm": 4.7}, "mean_interband_ε2_from_800_to_2500_nm": 41}, "structure": {"cell": {"a": 6.284, "c": 4.095}, "sites": [["Pt", "8h", 0.1971, 0.401, 0], ["Sn", "2a", 0, 0, 0]], "relaxed_in": "r²SCAN", "starting_structure": "a calculated one from the Alexandria database"}, "ground_state": {"method": "r²SCAN", "program": "dft", "energy_above_hull_meV_per_atom": 88, "magnetic_order": "none"}, "notes_on_the_results": {"notes": ["The free electrons' plasma energy is 5.09 eV (5.2 across c and 4.9 along c). The mean ε₁ first rises through zero at 3.90 eV, but with an ε₂ of 7.8 that is too damped to count as a plasmon. The lowest zero that is sharp, or has little loss, is the plasmon at 22.58 eV.", "Up to 8 eV, the mean ε₂ of the transitions between bands has a local peak of 8.9 at 6.6 eV. It is already over 1 at 0.3 eV, the lowest energy that is looked at, so no onset is given. A clear window, in which it stays under 1 just above the plasmon, is looked for only where the plasmon lies under 5 eV.", "At 633 nm, depending on the polarisation, it reflects 60% across c and 64% along c, a contrast of 4 points.", "The absorption of a small sphere of it in water has no strong, clear peak between 0.5 and 5 eV, but rises to 48 μm² per μm³ by 5 eV. The sphere's plasmon needs ε₁ near −3.5 and a small ε₂.", "From 7.03 eV to 7.26 eV, ε₁ is negative for one polarisation and positive for another, and that is the widest of several such stretches. But to count as hyperbolic it has to be larger in size than ε₂ in both, and no such range is 0.05 eV wide. Within that stretch it comes nearest at 7.16 eV, where ε is 0.18 + 7.4i across c and −0.69 + 7.3i along c."]}, "run_times": {"this_property": ["r²SCAN single point with independent-particle optics (5 atoms, 768 k-points, 384-point k-mesh for the optics, 91 bands, k·p interpolation between the k-points): 34 s on 4 vCPUs (AMD EPYC)."]}}